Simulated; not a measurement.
{"formula": "YVO3", "space_group": "P6_3cm", "property": "altermagnetism and spin splitting", "method": {"name": "r²SCAN+U (U = 1 eV on V)", "program": "dft", "known_error": "Its classing of a given order agreed with a second analysis for all 137 antiferromagnets in our tests, and r²SCAN overstated the largest splitting by 40% in the one metal that we set against photoemission (Yang et al., arXiv:2405.12575)."}, "notes": ["These values belong to the calculated collinear order, which may well not be the real one, and another order would have others.", "The remaining notes are on the crystal's structure and ground state.", "In our tests on oxides, the gap in r²SCAN with a U missed measured ones by 0.5 eV on average, and was about as often too wide as too narrow.", "r²SCAN+U can choose the wrong magnetic order, or give one to a crystal that really has none."], "caution": "Some of these results are doubtful; see the notes after them.", "values": {"is_altermagnet": true, "largest_spin_moment_within_a_sphere_μB": 1.44, "wave_type": "d", "mean_splitting_in_the_top_1_eV_of_filled_states_eV": 0.023, "mean_splitting_in_the_bottom_1_eV_of_empty_states_eV": 0.019, "largest_splitting_in_those_filled_states_eV": 0.142, "is_clearly_below_other_sorts_of_order": false, "best_other_order_less_best_altermagnet_meV_per_magnetic_atom": 0.0}, "measured": ["Measured on YVO3 (low-temperature perovskite phase (below 75 K), Pnma): ordered moment 1.72 μB (single crystal, for V, neutron diffraction magnetic refinement).", "Measured on YVO3 (distorted perovskite, below 71 K, Pnma): ordered moment 1.6 μB (for V, neutron scattering)."], "structure": {"cell": {"a": 6.054, "c": 11.922}, "sites": [["Y", "2a", 0, 0, 0], ["Y", "4b", "1/3", "2/3", 0.0455], ["V", "6c", 0.3353, 0, 0.2768], ["O", "2a", 0, 0, 0.2927], ["O", "4b", "1/3", "2/3", 0.2497], ["O", "6c", 0.3048, 0, 0.1071], ["O", "6c", 0.3624, 0, 0.4343]], "relaxed_in": "r²SCAN+U (U = 1 eV on V)", "starting_structure": "a calculated one from the Alexandria database"}, "ground_state": {"method": "r²SCAN+U", "program": "dft", "energy_above_hull_meV_per_atom": 112, "magnetic_order": "antiferromagnetic", "kind_of_order_is_decided_in_this_method": false}, "notes_on_the_results": {"notes": ["In the calculated order, spins are opposed in 2/3 of the V–V pairs at 3.48 Å and in 2/3 at 3.52 Å. The real crystal's pattern can be another.", "It is an altermagnet, of d-wave type. No translation or inversion takes one spin's atoms to the other's, but a glide reflection does. So the two spins' bands are split, with a sign that changes across two surfaces through Γ. Of the orders that were searched, the best that isn't an altermagnet lies within 0.5 meV per V of it, which is too close to rank. That compares the best order of each sort on the structure and k-points of the search's rougher runs, and so leaves out what each gains by relaxing. An order that alternates from cell to cell is no altermagnet. For each of the 5 distinct ways to double the cell, the one that is most like this order was also run, with no atom moved from this order's own relaxed structure. The lowest of those, which alternates across the (001) planes, lies within 0.5 meV per V of it, which is too close to rank. The energy that is given for the best other order counts the lowest of the doubled cells too.", "The splittings leave out spin–orbit coupling, and are between each band and the same band of the other spin at its k-point. A mean splitting is over a mesh of 251 k-points that is skewed to keep off the planes where symmetry allows no splitting. The largest splitting found in the top 1 eV of the filled states is 0.14 eV, between −0.25 and −0.11 eV from the valence top, at a point near k = (0.25, 0.25, 0.17). Bands are paired in order of energy, which understates a splitting where they cross. Here k is in the reciprocal axes of the conventional cell.", "The remaining notes are on the crystal's structure and ground state.", "The crystal lies 112 meV per atom above another structure of this formula, a measured one (COD 1531189) in space group Pnma.", "The magnetic order is undecided, since the lowest states are too close to rank with confidence.", "The gap depends on the order: in r²SCAN+U and on the same k-points, another state, with a net moment of 0.7 μB per formula unit, has a gap that is 0.09 eV narrower.", "In its magnetic order, a distortion shifts atoms by up to 0.02 Å, which is averaged out in the structure that is given."]}, "run_times": {"this_property": ["r²SCAN+U single point with band energies (30 atoms, 144 k-points, bands at 125 k-points, spin-polarised): 4.3 min on 16 vCPUs (Intel Xeon).", "r²SCAN+U single point, 6 runs (spin-polarised): from 1.8 min (30 atoms, 72 k-points) to 5.3 min (60 atoms, 36 k-points) on 16 vCPUs (Intel Xeon), summing to 20 min.", "Together these used 6.6 vCPU-hours."]}}